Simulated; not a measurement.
{"formula": "Ca4RhSb", "space_group": "C2/c", "property": "orbital make-up of the electronic states", "method": {"name": "r²SCAN, with Löwdin's projections of the states", "program": "our DFT code", "known_error": "In our tests on 61 crystals, our DFT code and VASP agreed within 0.05 eV on a centre and 1 point on a share nine times in ten, but another choice of orbitals often changes a share by 10 to 60% of itself, and typically moves a centre by 0.1 eV, or by 0.3 for an early metal's d and 0.7 for a metal's p."}, "notes": ["Our DFT code projects the states on free atoms' orbitals, made orthogonal by Löwdin's method, and our own script averages over energy, so counts and shares are approximate.", "The values leave out spin–orbit coupling."], "caution": "Some of these results are doubtful; see the notes after them.", "values": {"filled_shells": null, "shares_at_the_fermi_level_percent": null}, "structure": {"cell": {"a": 9.408, "b": 13.867, "c": 6.427, "beta": 119.88}, "sites": [["Ca", "8f", 0.1154, 0.1706, 0.0815], ["Ca", "8f", 0.2206, 0.4406, 0.3029], ["Rh", "4e", 0, 0.0016, 0.25], ["Sb", "4e", 0, 0.6332, 0.25]], "relaxed_in": "r²SCAN", "starting_structure": "a calculated one from the Alexandria database"}, "ground_state": {"method": "r²SCAN", "program": "our DFT code", "energy_above_hull_meV_per_atom": 47, "magnetic_order": "ferromagnetic", "kind_of_order_is_decided_in_this_method": false}, "notes_on_the_results": {"notes": ["A run for this analysis departs from the ground state's: a moment differs by 0.22 μB. So one of the two isn't converged, or they are in different states. For that reason its figures, which follow, don't count as the crystal's values. Filled states per atom, of the shells that this analysis covers, with their centre, and in brackets their mean energies around the 10% and the 90% mark: Rh 4d, 9.0 electrons at −1.96 eV (−2.53 to −1.31); Sb 5s, 1.8 electrons at −9.45 eV (−9.59 to −7.52); Sb 5p, 4.9 electrons at −2.59 eV (−3.52 to −1.41). Energies are from the Fermi level, and states are counted down to −12 eV, or −17 for Sb 5s and Sb 5p. A shell may have gaps between its marks, and a little weight in a distant band can pull either one far out.", "A run for this analysis departs from the ground state's: a moment differs by 0.22 μB. So one of the two isn't converged, or they are in different states. For that reason its figures, which follow, don't count as the crystal's values. States at the Fermi level, per eV and per atom of each element: Ca 3d 0.255, Rh 4d 0.098, Sb 5s 0.014 and Sb 5p 0.195. So the states there are 48% Ca 3d, 5% Rh 4d, 1% Sb 5s, 9% Sb 5p and 38% in other orbitals. The d shell of Ca is wide enough to take in part of its neighbours' states, so its share can be too high. All the states, of both spins, per eV and atom: 0.357 at the Fermi level. Below it they average 0.508 over 0.3 eV and 0.438 over 1.5 eV, and above it 0.457 and 0.755. Within 1.5 eV of the Fermi level, and averaged over about 0.1 eV, that density is highest (1.17) at +1.35 eV. It is lowest (0.21) at −0.70 eV.", "The remaining notes are on the crystal's structure and ground state.", "DFT often gives a metal weak moments that the real one lacks, so this one's may not be real."]}, "run_times": {"this_property": ["Our DFT code, r²SCAN single point with density of states, 8 runs (12 atoms, 12×12×12 k-mesh for the density of states, spin-polarised): from 4.7 min (6×6×6 k-mesh) to 23 min (10×10×10 k-mesh) on 16 vCPUs, summing to 84 min.", "Of these, the runs added for the analysis of the shells (methods run: r²SCAN) used 6.6 vCPU-hours.", "Of these, the runs added for the analysis of the Fermi level (methods run: r²SCAN) used 16 vCPU-hours.", "A calculation may also rest on runs that weren't added for it."]}}